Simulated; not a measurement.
{"material": "Pt(001) on Al₂O₃(01−12) (corundum structure)", "family": "metal films on oxides and halides", "design": {"metal": "Pt(001)", "substrate": "Al2O3(01-12)"}, "interface": "Pt(001) on Al₂O₃(01−12) (corundum structure)", "metal_structure": "fcc", "model": "A clean film on a clean face, at 0 K. It is strained to a common cell with at least six of its atoms to a layer, and never to a smaller one or a multiple of that, even where the two lattices match, so it usually meets the face at many different sites. The work of adhesion is the work to part them, or twice the metal's surface energy if that is less. The contact angle follows from it by the Young–Dupré equation.", "method": "r²SCAN+rVV10 with PAW at 450 eV, in the DFT code. The learned potential PET-MAD searched for the face's reconstruction and the film's placing, and DFT relaxed the lowest that it found, with the ceramic's lower half held and the film's outer layers rigid. There is no dipole correction. Each material's crystal and surface energy, and an insulator's band edges, were calculated once beforehand, and aren't among this design's timed runs.", "check_against_measurements": {"summary": "The work of adhesion was compared with published wetting, mostly read at second hand (Harding 1970, Ogino 1973, Li 1992, Gladkikh 2015, and others). Nearly all is of liquid drops, whose works were divided by 0.78, the median ratio of the liquids' measured tensions to the calculated surface energies. On 46 pairs, changes were 0.73 J/m² off, against 0.84 for predicting none, but changes of substrate alone were no better than predicting none, and Fe, Co and Ni on silica came out about 1 J/m² too low. So the least change is supported only for a change of metal. A single contact angle, fitted to all pairs, does better, at 0.60. Pairs that reacted in the laboratory were left out, though some are allowed here, such as Ti on MgO. The angle was not scored, and the height and the barrier are unchecked. Three pairs that were found later, on Y₂O₃ and BaTiO₃, were missed by 0.4 to 0.6 J/m², and leave those figures nearly as they are. Only 16 of the listed crystals were compared, so the rest are unchecked, as are films of Sb, Bi and compounds.", "properties": {"work of adhesion": {"bar": "missed, with an error in a change of 0.73 J/m² where at most 0.45 was allowed, and 73% of signs right where 80% were needed", "least_change_taken_as_resolved": "0.8 J/m²"}}, "failed": {"a work of adhesion's change between two substrates": "an error in a change of 0.68 J/m², against a bar of 0.45 and 0.60 for predicting no change"}}, "work_of_adhesion_J_per_m2": 1.47, "work_to_part_J_per_m2": 1.47, "work_to_part_before_sides_relax_J_per_m2": 2.06, "work_to_part_by_PET_MAD_J_per_m2": 0.87, "contact_angle_degrees": 114, "metal_surface_energy_J_per_m2": 2.5, "ceramic_surface_energy_mean_of_both_faces_J_per_m2": 2.17, "first_layer_above_highest_ceramic_atom_angstrom": 2.05, "first_layer_to_nearest_ceramic_atom": {"Pt–O": {"least_angstrom": 2.16, "mean_angstrom": 2.54}, "Pt–Al": {"least_angstrom": 2.55, "mean_angstrom": 2.78}}, "area_angstrom2": 97.3, "film_principal_strains": [0.0232, -0.0504], "angle_as_laid_between_film_shortest_in_plane_bond_and_face_shortest_repeat_degrees": 35.7, "k_mesh": [3, 3, 1], "electron_barrier_with_HSE06_edges_eV": 4.65, "ceramic_HSE06_gap_on_its_mesh_eV": 8.16, "barrier_range_over_the_middle_atoms_eV": 0.25, "barrier_definition": "The bulk's HSE06 conduction edge, lined up on the electrostatic potential at the slab's middle atoms, less the slab's r²SCAN+rVV10 Fermi level. The range is the span of those atoms' line-ups. That span is between single sites of a thin, relaxed slab, and isn't the mean's error. In 101 test designs the innermost atoms alone moved the mean by at most about 0.25 eV.", "bulk_HSE06_and_r2SCAN_edges_seconds_on_16_CPUs": 27, "structure_relaxed_by_PET_MAD": {"cell_angstrom": [[9.504, 0.0, 0.0], [0.0, 10.241, 0.0], [0.0, 0.0, 28.137]], "elements": ["O", "O", "O", "O", "O", "O", "O", "O", "Al", "Al", "Al", "Al", "Al", "Al", "Al", "Al", "O", "O", "O", "O", "O", "O", "O", "O", "Al", "Al", "Al", "Al", "Al", "Al", "Al", "Al", "O", "O", "O", "O", "O", "O", "O", "O", "O", "O", "O", "O", "O", "O", "O", "O", "Al", "Al", "Al", "Al", "Al", "Al", "Al", "Al", "O", "O", "O", "O", "O", "O", "O", "O", "Al", "Al", "Al", "Al", "Al", "Al", "Al", "Al", "O", "O", "O", "O", "O", "O", "O", "O", "O", "O", "O", "O", "O", "O", "O", "O", "Al", "Al", "Al", "Al", "Al", "Al", "Al", "Al", "O", "O", "O", "O", "O", "O", "O", "O", "Al", "Al", "Al", "Al", "Al", "Al", "Al", "Al", "O", "O", "O", "O", "O", "O", "O", "O", "Pt", "Pt", "Pt", "Pt", "Pt", "Pt", "Pt", "Pt", "Pt", "Pt", "Pt", "Pt", "Pt", "Pt", "Pt", "Pt", "Pt", "Pt", "Pt", "Pt", "Pt", "Pt", "Pt", "Pt", "Pt", "Pt", "Pt", "Pt", "Pt", "Pt", "Pt", "Pt", "Pt", "Pt", "Pt", "Pt", "Pt", "Pt", "Pt", "Pt", "Pt", "Pt", "Pt", "Pt", "Pt", "Pt", "Pt", "Pt", "Pt", "Pt", "Pt", "Pt"], "positions_angstrom": [[1.61, 4.013, 5.5], [1.61, 9.134, 5.5], [6.362, 4.013, 5.5], [6.362, 9.134, 5.5], [0.765, 1.453, 5.5], [0.765, 6.573, 5.5], [5.517, 1.453, 5.5], [5.517, 6.573, 5.5], [2.241, 0.559, 5.905], [2.241, 5.68, 5.905], [6.993, 0.559, 5.905], [6.993, 5.68, 5.905], [0.134, 3.12, 5.905], [0.134, 8.24, 5.905], [4.886, 3.12, 5.905], [4.886, 8.24, 5.905], [3.822, 4.595, 6.42], [3.822, 9.716, 6.42], [8.574, 4.595, 6.42], [8.574, 9.716, 6.42], [3.305, 2.035, 6.42], [3.305, 7.155, 6.42], [8.057, 2.035, 6.42], [8.057, 7.155, 6.42], [2.391, 3.477, 7.186], [2.391, 8.597, 7.186], [7.143, 3.477, 7.186], [7.143, 8.597, 7.186], [9.488, 0.916, 7.186], [9.488, 6.037, 7.186], [4.736, 0.916, 7.186], [4.736, 6.037, 7.186], [1.642, 0.176, 7.635], [1.642, 5.297, 7.635], [6.394, 0.176, 7.635], [6.394, 5.297, 7.635], [0.733, 2.736, 7.635], [0.733, 7.857, 7.635], [5.485, 2.736, 7.635], [5.485, 7.857, 7.635], [4.014, 1.002, 8.912], [4.014, 6.122, 8.912], [8.766, 1.002, 8.912], [8.766, 6.122, 8.912], [3.113, 3.562, 8.912], [3.113, 8.683, 8.912], [7.866, 3.562, 8.912], [7.866, 8.683, 8.912], [0.002, 2.791, 9.304], [0.002, 7.911, 9.304], [4.754, 2.791, 9.304], [4.754, 7.911, 9.304], [2.374, 0.23, 9.304], [2.374, 5.351, 9.304], [7.126, 0.23, 9.304], [7.126, 5.351, 9.304], [1.456, 1.672, 9.998], [1.456, 6.793, 9.998], [6.208, 1.672, 9.998], [6.208, 6.793, 9.998], [0.92, 4.233, 9.998], [0.92, 9.353, 9.998], [5.672, 4.233, 9.998], [5.672, 9.353, 9.998], [-0.003, 0.554, 10.698], [0.002, 5.672, 10.715], [4.758, 0.558, 10.695], [4.756, 5.675, 10.711], [2.368, 3.115, 10.7], [2.376, 8.229, 10.689], [7.125, 3.119, 10.713], [7.13, 8.239, 10.711], [4.021, 2.355, 11.06], [4.028, 7.466, 11.066], [8.766, 2.345, 11.081], [8.771, 7.459, 11.086], [3.103, 4.906, 11.077], [3.109, 10.025, 11.048], [7.86, 4.907, 11.087], [7.862, 10.026, 11.075], [1.631, 3.173, 12.391], [1.646, 8.299, 12.376], [6.412, 3.201, 12.411], [6.436, 8.332, 12.419], [0.703, 0.605, 12.386], [0.712, 5.739, 12.424], [5.48, 0.639, 12.383], [5.486, 5.774, 12.417], [2.361, 4.981, 12.792], [2.365, 10.117, 12.731], [7.128, 4.994, 12.813], [7.119, 10.125, 12.788], [9.474, 2.423, 12.806], [9.5, 7.528, 12.801], [4.76, 2.46, 12.76], [4.799, 7.565, 12.762], [3.807, 3.878, 13.52], [3.844, 8.983, 13.465], [8.555, 3.863, 13.584], [8.586, 8.973, 13.572], [3.296, 1.302, 13.453], [3.302, 6.428, 13.519], [8.056, 1.297, 13.567], [8.06, 6.428, 13.6], [2.361, 2.741, 14.138], [2.381, 7.905, 14.119], [7.083, 2.773, 14.276], [7.122, 7.933, 14.297], [0.053, 0.177, 14.196], [0.024, 5.326, 14.286], [4.741, 0.23, 14.157], [4.73, 5.379, 14.229], [1.6, 4.421, 14.519], [1.693, 9.608, 14.456], [6.289, 4.484, 14.522], [6.344, 9.675, 14.534], [0.813, 1.856, 14.49], [0.826, 7.039, 14.513], [5.44, 1.95, 14.478], [5.486, 7.127, 14.52], [17.419, 2.77, 16.707], [11.649, 3.614, 16.574], [9.342, 5.08, 16.825], [15.296, 4.36, 16.623], [13.078, 5.829, 16.641], [10.915, 7.415, 16.594], [8.738, 9.015, 16.674], [16.807, 6.756, 16.75], [14.391, 8.077, 16.494], [12.352, 9.867, 16.333], [10.012, 1.205, 16.581], [16.131, 10.577, 16.591], [13.807, 1.943, 16.379], [8.349, 0.747, 18.655], [12.099, 1.636, 18.447], [9.828, 3.104, 18.701], [15.574, 2.171, 18.616], [13.526, 3.906, 18.612], [11.271, 5.47, 18.714], [9.093, 7.114, 18.707], [17.042, 4.645, 18.726], [14.885, 6.285, 18.682], [12.634, 7.822, 18.606], [10.595, 9.537, 18.604], [16.324, 8.651, 18.671], [14.055, 10.076, 18.409], [17.468, 2.71, 20.675], [11.619, 3.498, 20.675], [9.426, 5.074, 20.675], [15.275, 4.286, 20.675], [13.081, 5.862, 20.675], [10.888, 7.437, 20.675], [8.695, 9.013, 20.675], [16.737, 6.649, 20.675], [14.544, 8.225, 20.675], [12.35, 9.8, 20.675], [10.157, 1.135, 20.675], [16.006, 10.588, 20.675], [13.812, 1.923, 20.675], [8.329, 0.741, 22.638], [11.985, 1.529, 22.638], [9.792, 3.104, 22.638], [15.64, 2.316, 22.638], [13.447, 3.892, 22.638], [11.254, 5.468, 22.638], [9.06, 7.043, 22.638], [17.102, 4.68, 22.638], [14.909, 6.255, 22.638], [12.716, 7.831, 22.638], [10.522, 9.406, 22.638], [16.371, 8.619, 22.638], [14.178, 10.194, 22.638]]}, "structure_relaxed_by_DFT": {"cell_angstrom": [[9.504, 0.0, 0.0], [0.0, 10.241, 0.0], [0.0, 0.0, 28.137]], "elements": ["O", "O", "O", "O", "O", "O", "O", "O", "Al", "Al", "Al", "Al", "Al", "Al", "Al", "Al", "O", "O", "O", "O", "O", "O", "O", "O", "Al", "Al", "Al", "Al", "Al", "Al", "Al", "Al", "O", "O", "O", "O", "O", "O", "O", "O", "O", "O", "O", "O", "O", "O", "O", "O", "Al", "Al", "Al", "Al", "Al", "Al", "Al", "Al", "O", "O", "O", "O", "O", "O", "O", "O", "Al", "Al", "Al", "Al", "Al", "Al", "Al", "Al", "O", "O", "O", "O", "O", "O", "O", "O", "O", "O", "O", "O", "O", "O", "O", "O", "Al", "Al", "Al", "Al", "Al", "Al", "Al", "Al", "O", "O", "O", "O", "O", "O", "O", "O", "Al", "Al", "Al", "Al", "Al", "Al", "Al", "Al", "O", "O", "O", "O", "O", "O", "O", "O", "Pt", "Pt", "Pt", "Pt", "Pt", "Pt", "Pt", "Pt", "Pt", "Pt", "Pt", "Pt", "Pt", "Pt", "Pt", "Pt", "Pt", "Pt", "Pt", "Pt", "Pt", "Pt", "Pt", "Pt", "Pt", "Pt", "Pt", "Pt", "Pt", "Pt", "Pt", "Pt", "Pt", "Pt", "Pt", "Pt", "Pt", "Pt", "Pt", "Pt", "Pt", "Pt", "Pt", "Pt", "Pt", "Pt", "Pt", "Pt", "Pt", "Pt", "Pt", "Pt"], "positions_angstrom": [[1.61, 4.013, 5.5], [1.61, 9.134, 5.5], [6.362, 4.013, 5.5], [6.362, 9.134, 5.5], [0.765, 1.453, 5.5], [0.765, 6.573, 5.5], [5.517, 1.453, 5.5], [5.517, 6.573, 5.5], [2.241, 0.559, 5.905], [2.241, 5.68, 5.905], [6.993, 0.559, 5.905], [6.993, 5.68, 5.905], [0.134, 3.12, 5.905], [0.134, 8.24, 5.905], [4.886, 3.12, 5.905], [4.886, 8.24, 5.905], [3.822, 4.595, 6.42], [3.822, 9.716, 6.42], [8.574, 4.595, 6.42], [8.574, 9.716, 6.42], [3.305, 2.035, 6.42], [3.305, 7.155, 6.42], [8.057, 2.035, 6.42], [8.057, 7.155, 6.42], [2.391, 3.477, 7.186], [2.391, 8.597, 7.186], [7.143, 3.477, 7.186], [7.143, 8.597, 7.186], [9.488, 0.916, 7.186], [9.488, 6.037, 7.186], [4.736, 0.916, 7.186], [4.736, 6.037, 7.186], [1.642, 0.176, 7.635], [1.642, 5.297, 7.635], [6.394, 0.176, 7.635], [6.394, 5.297, 7.635], [0.733, 2.736, 7.635], [0.733, 7.857, 7.635], [5.485, 2.736, 7.635], [5.485, 7.857, 7.635], [4.014, 1.002, 8.912], [4.014, 6.122, 8.912], [8.766, 1.002, 8.912], [8.766, 6.122, 8.912], [3.113, 3.562, 8.912], [3.113, 8.683, 8.912], [7.866, 3.562, 8.912], [7.866, 8.683, 8.912], [0.002, 2.791, 9.304], [0.002, 7.911, 9.304], [4.754, 2.791, 9.304], [4.754, 7.911, 9.304], [2.374, 0.23, 9.304], [2.374, 5.351, 9.304], [7.126, 0.23, 9.304], [7.126, 5.351, 9.304], [1.456, 1.672, 9.998], [1.456, 6.793, 9.998], [6.208, 1.672, 9.998], [6.208, 6.793, 9.998], [0.92, 4.233, 9.998], [0.92, 9.353, 9.998], [5.672, 4.233, 9.998], [5.672, 9.353, 9.998], [-0.003, 0.554, 10.686], [-0.001, 5.669, 10.701], [4.758, 0.558, 10.683], [4.754, 5.673, 10.697], [2.37, 3.113, 10.685], [2.377, 8.228, 10.674], [7.126, 3.117, 10.702], [7.132, 8.238, 10.696], [4.02, 2.353, 11.054], [4.025, 7.465, 11.059], [8.764, 2.343, 11.075], [8.769, 7.458, 11.077], [3.105, 4.905, 11.068], [3.111, 10.025, 11.044], [7.86, 4.905, 11.081], [7.864, 10.027, 11.069], [1.63, 3.164, 12.373], [1.643, 8.299, 12.36], [6.411, 3.193, 12.404], [6.437, 8.333, 12.402], [0.703, 0.602, 12.378], [0.713, 5.736, 12.41], [5.482, 0.639, 12.372], [5.487, 5.77, 12.401], [2.362, 4.972, 12.77], [2.364, 10.114, 12.714], [7.124, 4.983, 12.797], [7.122, 10.123, 12.77], [9.474, 2.417, 12.789], [9.501, 7.523, 12.778], [4.763, 2.452, 12.746], [4.804, 7.56, 12.739], [3.81, 3.872, 13.493], [3.844, 8.975, 13.44], [8.556, 3.861, 13.558], [8.588, 8.97, 13.545], [3.298, 1.295, 13.435], [3.302, 6.422, 13.492], [8.055, 1.295, 13.547], [8.06, 6.423, 13.568], [2.363, 2.738, 14.11], [2.378, 7.901, 14.078], [7.085, 2.773, 14.264], [7.126, 7.926, 14.259], [0.055, 0.174, 14.178], [0.026, 5.323, 14.25], [4.739, 0.219, 14.127], [4.729, 5.38, 14.202], [1.602, 4.422, 14.482], [1.702, 9.61, 14.443], [6.279, 4.483, 14.504], [6.342, 9.674, 14.512], [0.815, 1.859, 14.479], [0.831, 7.04, 14.488], [5.432, 1.947, 14.478], [5.492, 7.13, 14.487], [17.432, 2.766, 16.674], [11.65, 3.669, 16.515], [9.341, 5.082, 16.777], [15.297, 4.349, 16.607], [13.094, 5.85, 16.614], [10.908, 7.42, 16.558], [8.725, 9.025, 16.627], [16.807, 6.747, 16.702], [14.436, 8.08, 16.455], [12.391, 9.848, 16.287], [10.034, 1.208, 16.554], [16.138, 10.596, 16.545], [13.782, 1.959, 16.354], [8.333, 0.755, 18.609], [12.063, 1.6, 18.407], [9.833, 3.101, 18.632], [15.562, 2.224, 18.562], [13.466, 3.888, 18.569], [11.262, 5.486, 18.645], [9.089, 7.128, 18.641], [17.051, 4.669, 18.664], [14.89, 6.285, 18.621], [12.671, 7.848, 18.559], [10.593, 9.517, 18.534], [16.32, 8.667, 18.604], [14.079, 10.117, 18.36], [17.462, 2.716, 20.576], [11.613, 3.504, 20.576], [9.42, 5.08, 20.576], [15.268, 4.292, 20.576], [13.075, 5.867, 20.576], [10.882, 7.443, 20.576], [8.689, 9.018, 20.576], [16.731, 6.655, 20.576], [14.537, 8.231, 20.576], [12.344, 9.806, 20.576], [10.151, 1.141, 20.576], [16.0, 10.594, 20.576], [13.806, 1.929, 20.576], [8.323, 0.747, 22.539], [11.978, 1.535, 22.539], [9.785, 3.11, 22.539], [15.634, 2.322, 22.539], [13.441, 3.898, 22.539], [11.247, 5.474, 22.539], [9.054, 7.049, 22.539], [17.096, 4.686, 22.539], [14.903, 6.261, 22.539], [12.71, 7.837, 22.539], [10.516, 9.412, 22.539], [16.365, 8.625, 22.539], [14.172, 10.2, 22.539]]}, "run_times": ["search of a film's placings with PET-MAD (172 atoms): 108 s on 16 vCPUs (AMD EPYC).", "r²SCAN+rVV10 relaxation of a slab, 5 runs (52 to 172 atoms): 69 to 363 s each on 16 vCPUs (AMD EPYC, Intel Xeon).", "r²SCAN+rVV10 levels of a slab (172 atoms): 142 s on 16 vCPUs (AMD EPYC)."]}